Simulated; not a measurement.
{"title": "On LaCl₃(10-10), one La atom takes 3 CF₃COO in exchange for the surface's halide", "sort": "ligand exchange", "process": "A model of a step in thermal atomic layer etching. Materials and reagents are varied systematically, so this pair needn't be a known or workable etch.", "surface": "LaCl₃(10-10). The reacting atom is one of the top La atoms, chosen for its low coordination. It starts with 8 Cl as neighbours, of which no Cl is terminal.", "notation": "Each energy is that of its equation's right side less the left, so it's negative where energy is released. What isn't in square brackets is a gas.", "series": [{"series": "On LaCl₃(10-10), one La atom takes 3 of an anionic ligand in exchange for the surface's halide", "what_changes": "the ligand", "here": "CF₃COO"}, {"series": "On LaCl₃(10-10), one La atom takes one CF₃COO after another", "what_changes": "their number", "here": 3}, {"series": "On chlorides, heavier halides and chlorinated surfaces, a metal atom takes as many CF₃COO as its valence", "what_changes": "the surface", "here": "LaCl₃(10-10)"}], "method": {"slab": "The slab was cut from the crystal, at r²SCAN+rVV10's lattice, as a stoichiometric and nonpolar one whose ending the learned potential PET-MAD chose. Both its sides were relaxed in r²SCAN+rVV10 before its lowest atoms were held. For this record DFT relaxed all but the 24 held atoms of the slab's 96 (La₂₄Cl₇₂), in a periodic cell of 14.92 by 15.09 Å at 60° (1.96 nm²) that is 32.5 Å high.", "dft": "Plane-wave PAW DFT in our DFT code, with a cutoff of 570 eV (around which the plane waves fade out), the Γ point alone, Gaussian smearing of 0.02 eV and a dipole correction. Each gas is one molecule in a box, at the same cutoff. Structures were converged on r²SCAN+rVV10's own forces, to 0.03 eV/Å unless a doubt says otherwise, by our optimiser, in which a learned potential only chooses the next point. Each energy is then a single point with a search for lower electronic states, magnetic ones included. The values in HSE06-D3(BJ), rev-vdW-DF2, RPBE and ωB97M-V are such single points on r²SCAN+rVV10's structures, and not those methods' own minima or saddles. RPBE has no dispersion term, so can put a state that dispersion binds, as it does a large adsorbed molecule, far too high.", "search": "Each changed surface was searched with the potential PET-MAD-S 1.6, learned from r²SCAN without spin, with D3(BJ) added, in 432 to 480 relaxations from random starts, short hot dynamics, ligands placed anew and hops of anions. Only forms in which every ligand is whole and bonded to the reacting atom, and no other metal atom has moved by over 1.6 Å, were counted. Those counts include a deeper search, from new starts and with more moves of anions, for the surface with 2 CF₃COO on its La atom and 2 Cl fewer, the surface with 3 CF₃COO on its La atom and 3 Cl fewer and the surface without its La atom and 3 Cl. The vacancy was also searched without the limit on moves, which gained 0.1 eV at most. Molecules' shapes and spins were searched with the learned potential OrbMol-v2. DFT relaxed the lowest one or few of each, and its own lowest is given. A lower form may exist.", "crystal": "The bulk crystal is LaCl₃ in the space group P6_3/m, relaxed in r²SCAN+rVV10, with a 4×4×5 mesh of k-points."}, "known_errors": ["This sort missed our check against the temperatures at which chlorosilanes and TiCl₄ begin to etch fluoride powders, which tests only an order. Over 17 cases, the energy of an atom's whole removal from one flat face in r²SCAN+rVV10 put 28 of 38 like pairs (74%) in the measured order, where the mark was 75% and chance gives 50%. Those cases rest on seven slabs, and no other ligand or sort of surface was tested.", "A search with twice the effort and another seed led DFT to a form of one of the changed surfaces over 0.1 eV lower in 11 of 46 repeated cases (by up to 1.33 eV). Those repeats were made without any deeper search. On halides, slabs with 1.5 to 2.1 times the atoms changed 12 cases' energies by 0.076 eV on average (2.1% of their mean size), and by at most 0.22. VASP, on the same structures and where it found the same total moments, changed 26 cases' energies by 0.035 eV on average (1.3% of their mean size), and by at most 0.18. A finer k-mesh changed 24 cases' energies by 0.007 eV on average (0.2% of their mean size), and by at most 0.08.", "With two or more ligands on the atom, one search alone can miss a far lower form. ", "Molecules and crystals passed our check of the changes between like cases, against measured or tabulated enthalpies, which include the vibrations that these energies lack. r²SCAN+rVV10's mean errors, with their shares of the enthalpies' mean size, were 0.17 eV (5%) for 19 sublimations of halides, 0.10 eV (9%) for 13 gaseous dimers and adducts, 0.31 eV (33%) for 9 gas reactions that each exchange two to four F for Cl (half of it from InF₃ alone) and 0.33 eV (35%) for 4 reactions that form gaseous acetylacetonates. In the first two groups its values mostly lie above the enthalpies. On r²SCAN+rVV10's structures the four shares were 4, 8, 50 and 52% in HSE06-D3(BJ); 11, 10, 39 and 46% in rev-vdW-DF2; 43, 42, 41 and 53% in RPBE; 4, 5, 35 and 24% in ωB97M-V.", "Energies are electronic ones, extrapolated to no smearing, with no zero-point, thermal or entropy terms and no spin–orbit coupling. They hold for this slab and coverage, and the slab's size wasn't varied for this case.", "These are differences between minima. No barrier was calculated, nor any decomposition of the ligands, and each gas is the one written molecule, though some would condense or form larger ones."], "values": [{"quantity": "energy to take up the last ligand from its acid", "definition": "[the surface with 2 CF₃COO on its La atom and 2 Cl fewer] + CF₃COOH → [the surface with 3 CF₃COO on its La atom and 3 Cl fewer] + HCl", "eV": {"r²SCAN+rVV10": -0.18, "HSE06-D3(BJ)": 0.03, "rev-vdW-DF2": -0.09, "RPBE": 0.52, "ωB97M-V": -0.2}, "agreement": "The 4 methods with dispersion lie on both sides of zero, and span 0.23 eV, or 128% of r²SCAN+rVV10's value. RPBE, without dispersion, has the opposite sign to r²SCAN+rVV10."}, {"quantity": "energy for the atom to leave with its ligands", "definition": "[the surface with 3 CF₃COO on its La atom and 3 Cl fewer] → [the surface without its La atom and 3 Cl] + La(CF₃COO)₃", "eV": {"r²SCAN+rVV10": 5.2, "HSE06-D3(BJ)": 5.04, "rev-vdW-DF2": 4.56, "RPBE": 1.32, "ωB97M-V": 5.65}, "agreement": "The 4 methods with dispersion agree on the sign, and span 1.09 eV, or 21% of r²SCAN+rVV10's value. RPBE, without dispersion, has the same sign as r²SCAN+rVV10."}, {"quantity": "energy for the atom to leave as its plain halide", "definition": "[the starting surface] → [the surface without its La atom and 3 Cl] + LaCl₃", "eV": {"r²SCAN+rVV10": 4.93, "HSE06-D3(BJ)": 5.1, "rev-vdW-DF2": 4.51, "RPBE": 2.21, "ωB97M-V": 5.44}, "agreement": "The 4 methods with dispersion agree on the sign, and span 0.93 eV, or 19% of r²SCAN+rVV10's value. RPBE, without dispersion, has the same sign as r²SCAN+rVV10."}, {"quantity": "energy of the whole removal from this site", "definition": "[the starting surface] + 3 CF₃COOH → [the surface without its La atom and 3 Cl] + La(CF₃COO)₃ + 3 HCl", "eV": {"r²SCAN+rVV10": 4.41, "HSE06-D3(BJ)": 4.71, "rev-vdW-DF2": 3.96, "RPBE": 2.02, "ωB97M-V": 4.82}, "agreement": "The 4 methods with dispersion agree on the sign, and span 0.86 eV, or 20% of r²SCAN+rVV10's value. RPBE, without dispersion, has the same sign as r²SCAN+rVV10."}, {"quantity": "energy of the whole removal from the bulk crystal", "definition": "[one La atom's share of the bulk crystal] + 3 CF₃COOH → La(CF₃COO)₃ + 3 HCl", "eV": {"r²SCAN+rVV10": 2.97, "HSE06-D3(BJ)": 3.26, "rev-vdW-DF2": 2.64, "RPBE": 1.3, "ωB97M-V": 3.18}, "agreement": "The 4 methods with dispersion agree on the sign, and span 0.62 eV, or 21% of r²SCAN+rVV10's value. RPBE, without dispersion, has the same sign as r²SCAN+rVV10."}], "states": {"about": "All of these are r²SCAN+rVV10's, unless a key names another method. An atom's number is its place in the cell, and a bonded neighbour is any atom within about 1.3 times the sum of the covalent radii. A slab's gap and edges are those of the whole thin slab at its k-points, surface states and underside included, so they aren't the material's own. Where a molecule has no bound empty level, its LUMO is a state of its box. The dipole is the whole cell's, and is positive where its positive end is on top. Numbers differ from state to state. Positions are those of the reacting atom, its ligands and their bonded neighbours, or of the atoms around a vacancy, with the vacuum along +z.", "each": [{"state": "the starting surface", "formula": "La₂₄Cl₇₂", "bonded_neighbours_Å": {"La22": "8 Cl at 2.87 to 3.00"}, "bonds_that_tie_it_to_the_surface_Å": {"La22": [2.87, 2.87, 2.89, 2.93, 2.95, 2.95, 3.0, 3.0]}, "bader_charges_e": {"La22": 2.14}, "gap_eV": {"r²SCAN+rVV10": 4.34, "HSE06-D3(BJ)": 5.71}, "band_edges_from_the_vacuum_eV": {"r²SCAN+rVV10": {"highest_filled": -8.01, "lowest_empty": -3.68}, "HSE06-D3(BJ)": {"highest_filled": -8.57, "lowest_empty": -2.87}}, "dipole_e_Å": -0.01, "positions_Å": "La22 11.19 1.09 16.20; Cl56 10.42 -1.09 14.37; Cl57 13.23 -1.09 16.48; Cl65 12.98 1.09 13.88; Cl75 10.42 3.28 14.37; Cl76 13.23 3.28 16.48; Cl77 8.31 1.09 15.90; Cl85 10.32 -1.09 17.85; Cl89 10.31 3.28 17.85"}, {"state": "the surface with 2 CF₃COO on its La atom and 2 Cl fewer", "formula": "La₂₄C₄O₄Cl₇₀F₆", "other_starts_relaxed_by_dft_lie_higher_by_eV": [0.04, 0.05, 0.06], "bonded_neighbours_Å": {"La22": "O108 2.38, O95 2.52, Cl77 2.91, Cl65 2.93, Cl56 2.93, Cl75 2.95, Cl57 2.96, Cl76 2.98, F98 3.00"}, "bonds_that_tie_it_to_the_surface_Å": {"La22": [2.91, 2.93, 2.93, 2.95, 2.96, 2.98]}, "ligands'_bonds_to_metal_atoms_Å": ["CF₃COO: O95–La14 2.79, O95–La22 2.52, C96–La14 2.96, O101–La14 2.50", "CF₃COO: O102–La20 2.37, O108–La22 2.38"], "rise_from_its_starting_place_Å": 0.01, "bader_charges_e": {"La22": 2.21, "O95": -1.28, "O101": -1.22, "O102": -1.26, "O108": -1.27, "sum over the ligands": -1.54}, "gap_eV": {"r²SCAN+rVV10": 4.35, "HSE06-D3(BJ)": 5.72}, "dipole_e_Å": -0.05}, {"state": "the surface with 3 CF₃COO on its La atom and 3 Cl fewer", "formula": "La₂₄C₆O₆Cl₆₉F₉", "other_starts_relaxed_by_dft_lie_higher_by_eV": [0.06, 0.06, 0.06], "bonded_neighbours_Å": {"La22": "O94 2.39, O108 2.42, O107 2.69, F106 2.81, Cl64 2.90, Cl76 2.93, Cl56 2.94, Cl74 2.94, Cl75 2.97"}, "bonds_that_tie_it_to_the_surface_Å": {"La22": [2.9, 2.93, 2.94, 2.94, 2.97]}, "ligands'_bonds_to_metal_atoms_Å": ["CF₃COO: O94–La22 2.39, O100–La20 2.35", "CF₃COO: O101–La14 2.45, F106–La22 2.81, O107–La17 2.67, O107–La22 2.69", "CF₃COO: O108–La14 3.05, O108–La22 2.42, O114–La14 2.50"], "rise_from_its_starting_place_Å": -0.02, "bader_charges_e": {"La22": 2.24, "O94": -1.26, "O100": -1.27, "O101": -1.24, "O107": -1.3, "O108": -1.3, "O114": -1.22, "sum over the ligands": -2.35}, "gap_eV": {"r²SCAN+rVV10": 4.34, "HSE06-D3(BJ)": 5.6}, "band_edges_from_the_vacuum_eV": {"r²SCAN+rVV10": {"highest_filled": -8.15, "lowest_empty": -3.81}, "HSE06-D3(BJ)": {"highest_filled": -8.73, "lowest_empty": -3.13}}, "dipole_e_Å": -0.15, "positions_Å": "La14 11.11 -3.58 16.38; La17 14.85 -1.07 14.10; La20 11.19 5.67 16.17; La22 11.27 1.05 16.18; Cl56 10.44 -1.21 14.50; Cl64 12.92 1.12 13.80; Cl74 10.39 3.32 14.54; Cl75 13.10 3.36 16.49; Cl76 8.35 1.06 15.93; O94 10.46 2.27 18.07; C95 10.39 3.38 18.63; C96 10.03 3.35 20.14; F97 9.85 4.58 20.63; F98 8.90 2.65 20.33; F99 11.02 2.76 20.82; O100 10.58 4.50 18.12; O101 13.02 -2.57 17.52; C102 13.25 -1.37 17.33; C103 13.53 -0.49 18.58; F104 14.84 -0.35 18.77; F105 12.97 -0.98 19.67; F106 13.01 0.75 18.36; O107 13.25 -0.76 16.22; O108 10.66 -0.82 17.60; C109 10.12 -1.53 18.50; C110 9.39 -0.76 19.63; F111 8.86 -1.58 20.52; F112 8.41 -0.01 19.09; F113 10.25 0.06 20.25; O114 10.13 -2.76 18.52"}, {"state": "CF₃COOH", "formula": "C₂HO₂F₃", "bonded_neighbours_Å": {"H1": "O2 0.97"}, "bader_charges_e": {"H1": 0.61, "O8": -1.18}}, {"state": "HCl", "formula": "HCl", "bonded_neighbours_Å": {"H1": "Cl2 1.28"}, "bader_charges_e": {"H1": 0.29, "Cl2": -0.29}}, {"state": "the surface without its La atom and 3 Cl", "formula": "La₂₃Cl₆₉", "other_starts_relaxed_by_dft_lie_higher_by_eV": [0.01, 0.19, 0.56], "bonded_neighbours_Å": {"Cl55": "La13 2.77, La14 2.88", "Cl73": "La21 2.77, La20 2.88", "Cl63": "La17 2.80, La16 2.80", "Cl85": "La20 2.76, La16 2.98", "Cl81": "La14 2.76, La17 2.98", "La14": "Cl81 2.76, Cl54 2.85, Cl55 2.88, Cl59 2.89, Cl82 2.90, Cl56 2.90, Cl76 2.94", "La20": "Cl85 2.76, Cl61 2.85, Cl73 2.88, Cl84 2.89, Cl68 2.89, Cl70 2.90, Cl69 2.93", "La16": "9 Cl at 2.80 to 3.09"}, "gap_eV": {"r²SCAN+rVV10": 4.16, "HSE06-D3(BJ)": 5.48}, "dipole_e_Å": 0.16, "positions_Å": "La14 18.58 9.74 15.98; La16 22.20 16.32 14.21; La20 18.58 18.67 15.98; Cl55 17.50 12.23 15.02; Cl63 20.38 14.20 14.05; Cl73 17.50 16.18 15.02; Cl81 20.50 11.62 16.61; Cl85 20.50 16.79 16.61"}, {"state": "La(CF₃COO)₃", "formula": "LaC₆O₆F₉", "bonded_neighbours_Å": {"La1": "O8 2.44, O9 2.45, O16 2.45, O22 2.45, O2 2.46, O15 2.46, C3 2.78, C17 2.78, C10 2.78"}, "bader_charges_e": {"La1": 2.27, "O2": -1.23, "O8": -1.23, "O9": -1.23, "O15": -1.23, "O16": -1.23, "O22": -1.23}, "homo_lumo_gap_eV": {"r²SCAN+rVV10": 5.37, "HSE06-D3(BJ)": 7.07}, "positions_Å": "La1 9.78 11.06 9.32; O2 9.35 11.67 11.67; C3 8.49 12.51 11.31; C4 7.75 13.34 12.39; F5 8.01 14.64 12.20; F6 8.13 13.00 13.62; F7 6.43 13.15 12.28; O8 8.18 12.73 10.11; O9 11.10 12.31 7.69; C10 12.17 11.99 8.26; C11 13.49 12.54 7.66; F12 13.48 13.88 7.74; F13 13.57 12.20 6.37; F14 14.56 12.07 8.29; O15 12.23 11.25 9.28; O16 9.51 8.62 9.44; C17 8.71 8.63 8.47; C18 8.17 7.28 7.95; F19 6.96 7.42 7.41; F20 8.11 6.38 8.92; F21 9.01 6.82 7.00; O22 8.36 9.68 7.86"}, {"state": "LaCl₃", "formula": "LaCl₃", "bonded_neighbours_Å": {"La1": "Cl3 2.58, Cl4 2.58, Cl2 2.58"}, "bader_charges_e": {"La1": 2.07, "Cl4": -0.69}}]}, "run_times": ["r²SCAN+rVV10 relaxation in our DFT code, with the learned potential PET-MAD choosing the steps, 17 runs (92 to 114 atoms): 38 to 307 s each on 16 vCPUs (AMD EPYC, Intel Xeon).", "r²SCAN+rVV10 single point in our DFT code, with a search for lower electronic states, 17 runs (92 to 114 atoms): 76 to 347 s each on 16 vCPUs (AMD EPYC, AMD EPYC 9755, Intel Xeon, Intel Xeon Platinum 8375C).", "search for low forms with the learned potential PET-MAD and D3(BJ), 9 runs (92 to 114 atoms): 737 to 3,359 s each on 16 vCPUs (AMD EPYC, Intel Xeon).", "search for low forms with the learned potential PET-MAD and D3(BJ) (96 atoms): 1,406 s on 32 vCPUs (AMD EPYC).", "rev-vdW-DF2 single point in our DFT code, with a search for lower electronic states, 5 runs (92 to 114 atoms): 58 to 197 s each on 16 vCPUs (AMD EPYC, Intel Xeon).", "RPBE single point in our DFT code, with a search for lower electronic states, 5 runs (92 to 114 atoms): 40 to 181 s each on 16 vCPUs (AMD EPYC, Intel Xeon).", "HSE06-D3(BJ) single point in our DFT code, with a search for lower electronic states, 3 runs (92 to 96 atoms): 18 to 22 s each on one H200.", "ωB97M-V single point in our DFT code, with a search for lower electronic states, 3 runs (96 to 114 atoms): 46 to 60 s each on one H100.", "HSE06-D3(BJ) single point in our DFT code, with a search for lower electronic states, 2 runs (108 to 114 atoms): 20 to 23 s each on one H100.", "search for a molecule's low forms with the learned potential OrbMol-v2, 4 runs (2 to 22 atoms): 9 to 85 s each on 8 vCPUs (AMD EPYC).", "r²SCAN+rVV10 relaxation of a molecule in our DFT code, with the learned potential OrbMol-v2 choosing the steps, 4 runs (2 to 22 atoms): 13 to 72 s each on 16 vCPUs (AMD EPYC).", "r²SCAN+rVV10 single point of a molecule in our DFT code, with a search for lower electronic states, 3 runs (2 to 8 atoms): 37 to 38 s each on 8 vCPUs (AMD EPYC).", "rev-vdW-DF2 single point of a molecule in our DFT code, with a search for lower electronic states, 3 runs (2 to 8 atoms): 21 to 27 s each on 8 vCPUs (AMD EPYC).", "RPBE single point of a molecule in our DFT code, with a search for lower electronic states, 3 runs (2 to 8 atoms): 9 to 14 s each on 8 vCPUs (AMD EPYC).", "HSE06-D3(BJ) single point of a molecule in our DFT code, with a search for lower electronic states (8 atoms): 15 s on one H200.", "ωB97M-V single point of a molecule in our DFT code, with a search for lower electronic states (8 atoms): 19 s on one H200.", "HSE06-D3(BJ) single point of a molecule in our DFT code, with a search for lower electronic states, 2 runs (2 to 4 atoms): 17 to 31 s each on 8 vCPUs (AMD EPYC).", "ωB97M-V single point of a molecule in our DFT code, with a search for lower electronic states, 2 runs (2 to 4 atoms): 60 to 78 s each on 8 vCPUs (AMD EPYC).", "ωB97M-V single point in our DFT code, with a search for lower electronic states, 2 runs (92 atoms): 45 to 48 s each on one H200.", "r²SCAN+rVV10 single point of a molecule in our DFT code, with a search for lower electronic states (22 atoms): 110 s on 16 vCPUs (Intel Xeon).", "rev-vdW-DF2 single point of a molecule in our DFT code, with a search for lower electronic states (22 atoms): 50 s on 16 vCPUs (AMD EPYC).", "RPBE single point of a molecule in our DFT code, with a search for lower electronic states (22 atoms): 111 s on 16 vCPUs (Intel Xeon).", "HSE06-D3(BJ) single point of a molecule in our DFT code, with a search for lower electronic states (22 atoms): 140 s on 16 vCPUs (AMD EPYC).", "ωB97M-V single point of a molecule in our DFT code, with a search for lower electronic states (22 atoms): 497 s on 16 vCPUs (Intel Xeon).", "r²SCAN+rVV10 single point of the bulk crystal in our DFT code, with a search for lower electronic states (8 atoms): 7 s on 16 vCPUs (AMD EPYC).", "rev-vdW-DF2 single point of the bulk crystal in our DFT code, with a search for lower electronic states (8 atoms): 5 s on 16 vCPUs (AMD EPYC).", "RPBE single point of the bulk crystal in our DFT code, with a search for lower electronic states (8 atoms): 5 s on 16 vCPUs (AMD EPYC).", "HSE06-D3(BJ) single point of the bulk crystal in our DFT code, with a search for lower electronic states (8 atoms): 97 s on 16 vCPUs (AMD EPYC).", "ωB97M-V single point of the bulk crystal in our DFT code, with a search for lower electronic states (8 atoms): 18 s on one H200."]}